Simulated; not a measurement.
{"series": "v_W in monolayer WS₂", "what_changes": "the biaxial strain", "about": "These values are gathered from the members' own records, and the series may have further members that aren't given here. A pair of members is compared in the methods that have both. The methods disagree on it if two put it in opposite orders, each by more than any stated margin, and it's otherwise too close to tell if one is within that margin. Signs are counted likewise. A percentage is null where the mean size is within the margin. Agreement between methods doesn't show that they're right.", "quantities": [{"quantity": "the neutral defect's formation energy, with every element from its own phase, in eV", "methods_and_checks": ["Plane-wave DFT, of single defects or pairs in free-standing monolayers, in cells of 72 to 252 sites at Γ, with no spin–orbit coupling. Each charge's lowest shape and spin was searched for, and charged cells are corrected to a lone defect. HSE06, r²SCAN+rVV10 and rev-vdW-DF2 are relaxed on their own lattices. The screened hybrid, whose exact exchange follows the sheet's screening, is a single point on HSE06's structure. X_Y is X on a site of Y, v a vacancy, ad an adatom and i an interstitial. The levels missed their lab check, by about 15% of the gap against 12 that were measured on substrates, and ordered those no better than chance. HSE06's type of doping was right in 24 of 26 cases. No formation energy was checked against a measurement."], "members": [{"member": "-2%", "HSE06": 7.65, "r²SCAN+rVV10": 6.94, "rev-vdW-DF2": 6.57}, {"member": "0%", "note": "The defect overlaps its images, so this value depends on the cell's size. In r²SCAN+rVV10 it moves by +0.13 eV from Γ to the zone's boundary.", "HSE06": 7.45, "r²SCAN+rVV10": 6.78, "rev-vdW-DF2": 6.47}, {"member": "+2%", "note": "The defect overlaps its images, so this value depends on the cell's size. In r²SCAN+rVV10 it moves by +0.13 eV from Γ to the zone's boundary.", "HSE06": 7.04, "r²SCAN+rVV10": 6.44, "rev-vdW-DF2": 6.2}, {"member": "+4%", "HSE06": 6.42, "r²SCAN+rVV10": 5.91, "rev-vdW-DF2": 5.74}], "agreement": {"margin": 0.1, "all methods": {"on_each_member's_sign": {"agree": 4, "disagree": 0}, "on_each_pair's_order": {"agree": 5, "disagree": 0, "too_close_to_tell": 1}}, "r²SCAN+rVV10 against HSE06": {"on_each_member's_sign": {"agree": 4, "disagree": 0}, "on_each_pair's_order": {"agree": 6, "disagree": 0}, "mean_difference": -0.622, "mean_absolute_difference_as_percent_of_the_mean_size": 8.7, "mean_absolute_difference_in_changes_between_members_as_percent_of_their_mean_size": 16.3}, "rev-vdW-DF2 against HSE06": {"on_each_member's_sign": {"agree": 4, "disagree": 0}, "on_each_pair's_order": {"agree": 5, "disagree": 0, "too_close_to_tell": 1}, "mean_difference": -0.895, "mean_absolute_difference_as_percent_of_the_mean_size": 12.5, "mean_absolute_difference_in_changes_between_members_as_percent_of_their_mean_size": 32.7}}}, {"quantity": "the (+1/0) level, in eV above the middle of each method's own gap", "methods_and_checks": ["Plane-wave DFT, of single defects or pairs in free-standing monolayers, in cells of 72 to 252 sites at Γ, with no spin–orbit coupling. Each charge's lowest shape and spin was searched for, and charged cells are corrected to a lone defect. HSE06, r²SCAN+rVV10 and rev-vdW-DF2 are relaxed on their own lattices. The screened hybrid, whose exact exchange follows the sheet's screening, is a single point on HSE06's structure. X_Y is X on a site of Y, v a vacancy, ad an adatom and i an interstitial. The levels missed their lab check, by about 15% of the gap against 12 that were measured on substrates, and ordered those no better than chance. HSE06's type of doping was right in 24 of 26 cases. No formation energy was checked against a measurement."], "members": [{"member": "-2%", "note": "HSE06's gap is 2.55 eV.", "HSE06": -1.27, "screened hybrid": -1.24, "r²SCAN+rVV10": -1.2, "rev-vdW-DF2": -1.13}, {"member": "0%", "note": "HSE06's gap is 2.36 eV.", "HSE06": -1.23, "screened hybrid": -1.19, "r²SCAN+rVV10": -1.16, "rev-vdW-DF2": -1.14}, {"member": "+2%", "note": "HSE06's gap is 1.87 eV.", "HSE06": -1.18, "screened hybrid": -1.16, "r²SCAN+rVV10": -1.15, "rev-vdW-DF2": -1.09}, {"member": "+4%", "note": "No such level was found in or near the gap."}], "agreement": {"margin": 0.1, "all methods": {"on_each_member's_sign": {"agree": 3, "disagree": 0}, "on_each_pair's_order": {"agree": 0, "disagree": 0, "too_close_to_tell": 3}}, "screened hybrid against HSE06": {"on_each_member's_sign": {"agree": 3, "disagree": 0}, "on_each_pair's_order": {"agree": 0, "disagree": 0, "too_close_to_tell": 3}, "mean_difference": 0.03, "mean_absolute_difference_as_percent_of_the_mean_size": 2.4, "mean_absolute_difference_in_changes_between_members_as_percent_of_their_mean_size": null}, "r²SCAN+rVV10 against HSE06": {"on_each_member's_sign": {"agree": 3, "disagree": 0}, "on_each_pair's_order": {"agree": 0, "disagree": 0, "too_close_to_tell": 3}, "mean_difference": 0.0567, "mean_absolute_difference_as_percent_of_the_mean_size": 4.6, "mean_absolute_difference_in_changes_between_members_as_percent_of_their_mean_size": null}, "rev-vdW-DF2 against HSE06": {"on_each_member's_sign": {"agree": 3, "disagree": 0}, "on_each_pair's_order": {"agree": 0, "disagree": 0, "too_close_to_tell": 3}, "mean_difference": 0.107, "mean_absolute_difference_as_percent_of_the_mean_size": 8.7, "mean_absolute_difference_in_changes_between_members_as_percent_of_their_mean_size": null}}}, {"quantity": "the (0/-1) level, in eV above the middle of each method's own gap", "methods_and_checks": ["Plane-wave DFT, of single defects or pairs in free-standing monolayers, in cells of 72 to 252 sites at Γ, with no spin–orbit coupling. Each charge's lowest shape and spin was searched for, and charged cells are corrected to a lone defect. HSE06, r²SCAN+rVV10 and rev-vdW-DF2 are relaxed on their own lattices. The screened hybrid, whose exact exchange follows the sheet's screening, is a single point on HSE06's structure. X_Y is X on a site of Y, v a vacancy, ad an adatom and i an interstitial. The levels missed their lab check, by about 15% of the gap against 12 that were measured on substrates, and ordered those no better than chance. HSE06's type of doping was right in 24 of 26 cases. No formation energy was checked against a measurement."], "members": [{"member": "-2%", "note": "HSE06's gap is 2.55 eV.", "HSE06": 0.06, "screened hybrid": 0.09, "r²SCAN+rVV10": 0.12, "rev-vdW-DF2": 0.2}, {"member": "0%", "note": "HSE06's gap is 2.36 eV.", "HSE06": 0.09, "screened hybrid": 0.12, "r²SCAN+rVV10": 0.13, "rev-vdW-DF2": 0.15}, {"member": "+2%", "note": "HSE06's gap is 1.87 eV.", "HSE06": 0.12, "screened hybrid": 0.13, "r²SCAN+rVV10": 0.11, "rev-vdW-DF2": 0.16}, {"member": "+4%", "note": "HSE06's gap is 1.38 eV.", "HSE06": 0.12, "screened hybrid": 0.11, "r²SCAN+rVV10": 0.09, "rev-vdW-DF2": 0.14}], "agreement": {"margin": 0.1, "all methods": {"on_each_member's_sign": {"agree": 1, "disagree": 0, "too_close_to_tell": 3}, "on_each_pair's_order": {"agree": 0, "disagree": 0, "too_close_to_tell": 6}}, "screened hybrid against HSE06": {"on_each_member's_sign": {"agree": 2, "disagree": 0, "too_close_to_tell": 2}, "on_each_pair's_order": {"agree": 0, "disagree": 0, "too_close_to_tell": 6}, "mean_difference": 0.015, "mean_absolute_difference_as_percent_of_the_mean_size": null, "mean_absolute_difference_in_changes_between_members_as_percent_of_their_mean_size": null}, "r²SCAN+rVV10 against HSE06": {"on_each_member's_sign": {"agree": 1, "disagree": 0, "too_close_to_tell": 3}, "on_each_pair's_order": {"agree": 0, "disagree": 0, "too_close_to_tell": 6}, "mean_difference": 0.015, "mean_absolute_difference_as_percent_of_the_mean_size": null, "mean_absolute_difference_in_changes_between_members_as_percent_of_their_mean_size": null}, "rev-vdW-DF2 against HSE06": {"on_each_member's_sign": {"agree": 2, "disagree": 0, "too_close_to_tell": 2}, "on_each_pair's_order": {"agree": 0, "disagree": 0, "too_close_to_tell": 6}, "mean_difference": 0.065, "mean_absolute_difference_as_percent_of_the_mean_size": null, "mean_absolute_difference_in_changes_between_members_as_percent_of_their_mean_size": null}}}]}